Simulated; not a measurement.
{"formula": "Pr2Co2Al", "space_group": "Immm", "property": "phonon-limited electrical resistivity", "method": {"name": "An attempt at harmonic phonons and their coupling to each spin's electrons by linear response in PBEsol, without spin–orbit coupling", "program": "our DFT code", "known_error": "It leaves out magnons and disorder of the spins, and in our tests it gave 0.24 to 0.79 times the measured resistivities of seven magnets that are ordered at 300 K, and Fe's current a polarisation of 21%, against 77% measured in a film (arXiv:2412.20531), but no crystal in those tests has 4f moments."}, "notes": ["It's in PBEsol since we don't run r²SCAN's linear response on magnets.", "The remaining notes are on the crystal's structure and ground state.", "Pr is calculated as trivalent, with its 4f electrons held in the core, so their moment and levels are left out. Its PAW file is pslibrary's, regenerated with an added f projector that was set by agreement with VASP.", "r²SCAN puts the magnetic metals Cr, Fe and Co too low in energy beside many of their compounds, so one that has been made can seem unstable, most of all where that element is among its competing phases.", "r²SCAN can give a metal moments that are too large, or that the real one lacks, and can choose the wrong order."], "caution": "The crystal's structure or ground state is in some doubt; see the notes after the results.", "structure": {"cell": {"a": 4.304, "b": 5.159, "c": 9.452}, "sites": [["Pr", "4i", 0, 0, 0.3082], ["Co", "4g", 0, 0.2659, 0], ["Al", "2b", 0, 0.5, 0.5]], "relaxed_in": "r²SCAN", "starting_structure": "a measured one from the Crystallography Open Database"}, "values": {"resistivity_300K_microohm_cm": null}, "ground_state": {"method": "r²SCAN", "program": "our DFT code", "energy_above_hull_meV_per_atom": 99, "magnetic_order_without_4f_moments": "ferromagnetic"}, "notes_on_the_results": {"notes": ["No value is given. PBEsol loses its moments, so the response would be of another state than the ground state's. Either state may be the real one.", "The remaining notes are on the crystal's structure and ground state.", "Its cell's c ends 8% longer than in the measured structure from which it began, which is beyond the usual error."]}, "run_times": {"this_property": ["Our DFT code, PBEsol single point, 3 runs (5 atoms): from 10 s (96 k-points, spin-polarised) to 70 s (960 k-points, spin-polarised) on 4 vCPUs (Intel Xeon), summing to 99 s.", "Our DFT code, PBEsol relaxation, 2 runs (5 atoms): 23 s (480 k-points, 2 steps) and 4.4 min (432 k-points, spin-polarised, 10 steps) on 4 vCPUs (Intel Xeon).", "Together these used 26 vCPU-minutes."]}}